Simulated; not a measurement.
{"formula": "LaMgIr2Ge2", "space_group": "P-3m1", "property": "orbital make-up of the electronic states", "method": {"name": "r²SCAN, with Löwdin's projections of the states", "program": "our DFT code", "known_error": "In our tests on 61 crystals, our DFT code and VASP agreed within 0.05 eV on a centre and 1 point on a share nine times in ten, but another choice of orbitals often changes a share by 10 to 60% of itself, and typically moves a centre by 0.1 eV, or by 0.3 for an early metal's d and 0.7 for a metal's p."}, "notes": ["Our DFT code projects the states on free atoms' orbitals, made orthogonal by Löwdin's method, and our own script averages over energy, so counts and shares are approximate.", "A shell's centre is the mean energy of the middle 80% of its filled states, over all its element's atoms, and its marks are the means around their 10% and 90% points. Its count includes its share of the bonds, so a formally empty shell has one too.", "Energies are from the Fermi level, and states are counted down to −12 eV, or −17 for La 5d, Ge 4s and Ge 4p. A shell may have gaps between its marks, so its centre is a mean and needn't be a level. Weight in a distant band can pull a mark far out, and the centre too.", "Densities of states are of both spins, and are converged to about 5%, except beside narrow peaks and in dips. Those at the Fermi level are averaged over about 0.1 eV, so beside a steep edge they take in its tail.", "The rest of the states lies in shells that aren't named, such as most elements' outer s, or in no orbital, as between the atoms. Most metals' empty p shells aren't projected on, so their neighbours' counts and shares take in part of that weight.", "The d shell of La is wide enough to take in part of the neighbours' states, so its weight in the filled states and at the Fermi level can be too high.", "The f shell of La is empty in the free atom, so its count is mixed in from other states, and its weight in the filled states and at the Fermi level depends much on the projection.", "These states are calculated without spin–orbit coupling, which would split Ir 5d."], "caution": "The crystal's structure or ground state is in some doubt; see the notes after the results.", "values": {"filled_shells": {"La 5d": {"electrons_per_atom": 2.1, "centre_eV": -2.68, "lower_mark_eV": -7.3, "upper_mark_eV": -0.5}, "La 4f": {"electrons_per_atom": 0.2, "centre_eV": -1.76, "lower_mark_eV": -4.5, "upper_mark_eV": -0.3}, "Ir 5d": {"electrons_per_atom": 8.2, "centre_eV": -2.76, "lower_mark_eV": -4.9, "upper_mark_eV": -1.2}, "Ge 4s": {"electrons_per_atom": 1.4, "centre_eV": -9.45, "lower_mark_eV": -10.8, "upper_mark_eV": -4.6}, "Ge 4p": {"electrons_per_atom": 3.0, "centre_eV": -3.84, "lower_mark_eV": -5.9, "upper_mark_eV": -0.7}}, "states_at_the_fermi_level_per_eV_per_atom": 0.6, "mean_states_per_eV_per_atom_in_ranges_from_the_fermi_level": {"−1.5 to 0 eV": 0.49, "−0.3 to 0 eV": 0.54, "0 to 0.3 eV": 0.65, "0 to 1.5 eV": 0.49}, "shares_at_the_fermi_level_percent": {"Ir 5d": 37, "Ge 4p": 32, "La 5d": 17, "La 4f": 3, "Ge 4s": 2, "the rest": 9}, "states_at_the_fermi_level_per_eV_per_atom_of_its_element": {"La 5d": 0.61, "La 4f": 0.091, "Ir 5d": 0.68, "Ge 4s": 0.038, "Ge 4p": 0.58}}, "structure": {"cell": {"a": 4.325, "c": 7.045}, "sites": [["La", "1a", 0, 0, 0], ["Mg", "1b", 0, 0, 0.5], ["Ir", "2d", "1/3", "2/3", 0.3095], ["Ge", "2d", "1/3", "2/3", 0.6941]], "relaxed_in": "r²SCAN", "starting_structure": "a calculated one from the Alexandria database"}, "ground_state": {"method": "r²SCAN", "program": "our DFT code", "energy_above_hull_meV_per_atom": 76, "magnetic_order": "none"}, "notes_on_the_results": {"notes": ["Within 1.5 eV of the Fermi level the density of states, per eV and atom and averaged over about 0.1 eV, is highest (0.88) at the lower end of that range. Within 1.5 eV of the Fermi level it is lowest (0.37) at −0.80 eV.", "The remaining notes are on the crystal's structure and ground state.", "Started from a learned potential's guess instead, DFT relaxes the crystal into another form, with space group P-3m1 and 18.85 Å³ per atom, which is 40 meV per atom lower, and which the energy above the hull doesn't count."]}, "run_times": {"this_property": ["Our DFT code, r²SCAN single point with density of states (6 atoms, 500 k-points, 3,240-point k-mesh for the density of states): 14 s on 16 vCPUs (AMD EPYC)."]}}